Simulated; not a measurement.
{"formula": "Rb4Mg2PbSn", "space_group": "Amm2", "property": "band gap", "method": {"name": "HSE06, without phonons or spin–orbit coupling, but for the values that name the coupling", "program": "dft", "known_error": "In our tests on 27 semiconductors to which it gave under 1 eV, HSE06 missed the measured gap by 0.2 eV on average."}, "notes": ["The change that spin–orbit coupling makes to the gap is from HSE06 made self-consistent with it.", "Coordinates of k are in the reciprocal axes of the conventional cell."], "structure": {"cell": {"a": 6.723, "b": 11.582, "c": 8.994}, "sites": [["Rb", "4d", 0, 0.1688, 0], ["Rb", "4e", 0.5, 0.1706, 0.2731], ["Mg", "4c", 0.2511, 0, 0.6397], ["Pb", "2a", 0, 0, 0.387], ["Sn", "2b", 0.5, 0, 0.8881]], "relaxed_in": "r²SCAN", "starting_structure": "a calculated one from the Open Quantum Materials Database"}, "values": {"band_gap_eV": 0.24, "gap_type": "indirect", "valence_top_at": "zone-boundary point k = (0, 1, 0)", "conduction_bottom_at": "Γ", "least_direct_gap_eV": 0.52, "least_direct_gap_at": "Γ", "band_gap_with_spin_orbit_eV": 0.23, "least_direct_gap_with_spin_orbit_eV": 0.4}, "ground_state": {"method": "r²SCAN", "program": "dft", "energy_above_hull_meV_per_atom": 0, "band_gap_eV": 0.25, "band_gap_with_spin_orbit_eV": 0.24, "magnetic_order": "none"}, "notes_on_the_results": {"notes": ["The coupling changes the ground state's gap by at most a third, and on average narrows its direct gaps by under a third of the least one, so the bands are taken not to be inverted by it."]}, "run_times": {"this_property": ["HSE06 single point with band energies, 4 runs (8 atoms): from 27 s (3×3×3 k-mesh, bands at 5 k-points) to 52 s (54 k-points, bands at 4 k-points) on 16 vCPUs (Intel Xeon), summing to 2.4 min.", "HSE06+SOC single point with band energies, 3 runs (8 atoms, 3×3×3 k-mesh): from 57 s (bands at 2 k-points) to 5.0 min (bands at 5 k-points) on 16 vCPUs, summing to 7.4 min.", "Together these used 2.6 vCPU-hours."]}}